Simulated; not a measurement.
{"material": "amorphous Nd₂Si₂O₇ on GaN", "family": "amorphous insulators on GaN and silicon carbide", "design": {"channel": "GaN", "host": "Si", "guest": "Nd", "share": 0.5, "nitrogen": 0}, "what": "one cell of amorphous Nd₂Si₂O₇", "formula": "Nd18O63Si18", "method": "Quenched from the melt with the learned potential PET-MAD, which also gave the vibrations, and relaxed with its cell in r²SCAN (our DFT code). The gap with vibrations is from one snapshot, so its difference from the gap at rest is noisy. A gap is at Γ. It passes over one filled level for every 20 anions, and up to as many empty ones that are spread over fewer than ten atoms. The optical permittivity is from r²SCAN in VASP.", "check_against_measurements": {"summary": "Barriers for holes were compared with 18 photoemission values from three groups, mostly of simple oxides on GaN. A change of insulator within one group's values was 0.63 eV off, against 1.03 eV for predicting no change, but among the metal oxides alone it was hardly better than predicting no change. Barriers for electrons failed the same check (1.6 eV off, no better than no change), and oxynitrides, the interface's own dipole and the other properties are unchecked.", "properties": {"barrier for holes": {"bar": "missed, with an error in a change of 0.63 eV, where 0.5 was allowed and predicting no change gives 1.03", "least_change_taken_as_resolved": "0.65 eV"}}, "failed": {"barrier for electrons": "an error in a change of 1.63 eV, against a bar of 0.50 and 1.60 for predicting no change"}}, "known_limit": "Against 12 measured cases on GaN and SiC, ten of this method's conduction edges were within about 0.8 eV, as often high as low. MgO's was about 3 eV too low, and that of an oxide of Al and Ti 1.5 eV too high. So a change in the barrier for electrons between insulators was no better than predicting none. Where our DFT code holds a lanthanide's 4f shell in the core, it uses pslibrary's PAW files with an added f projector. That projector was set by agreement with VASP, so a repeat in VASP isn't wholly independent.", "caveats": ["The learned potential treated Nd as La. DFT has Nd with its 4f shell in the core, so the edges leave out any 4f levels.", "By our own rule, a cell is partly crystallised if its cations' strongest Bragg peak is over half a perfect crystal's. Glassy ones have 0.15 to 0.4 of it, and some lie between.", "The hybrid's gaps of these glasses can miss those of real films by about 2 eV either way. Silica's is 9.9 eV against a measured 8.9 (Afanas'ev and Stesmans, 2000), and MgO's barriers on GaN are 2.3 eV for holes and 0.1 for electrons, against a measured 1.2 and 2.8 (Supardan and colleagues, 2019)."], "quench_ps": 13.8, "partly_crystallised": false, "density_g_cm3": 4.738, "optical_permittivity_zz": 3.16, "gap_ev": {"r2scan": 4.397, "hse06": 5.418, "dielectric_dependent_pbe0": 6.758, "dielectric_dependent_pbe0_with_vibrations": 6.69}, "cations": {"Nd": {"anions_around": 7.333, "median_bond_angstrom": 2.466}, "Si": {"anions_around": 4.0, "median_bond_angstrom": 1.626}}, "largest_force_left_ev_angstrom": 0.037, "structure_from_learned_potential": {"lattice_angstrom": [[11.477, 0.0, 0.0], [0.0, 11.477, 0.0], [0.0, 0.0, 11.477]], "sites_fractional": [["O", 0.3396, 0.0471, 0.1359], ["Si", 0.9765, 0.9223, 0.8439], ["O", 0.8884, 0.7053, 0.0956], ["O", 0.6052, 0.111, 0.5248], ["Si", 0.8562, 0.3509, 0.4255], ["Si", 0.9031, 0.7626, 0.2233], ["O", 0.8376, 0.464, 0.3361], ["Si", 0.185, 0.982, 0.4547], ["O", 0.7122, 0.9153, 0.5988], ["O", 0.3248, 0.9965, 0.4676], ["Nd", 0.4426, 0.0475, 0.2889], ["O", 0.5041, 0.319, 0.49], ["O", 0.3644, 0.2127, 0.9241], ["O", 0.7802, 0.6168, 0.9377], ["O", 0.9287, 0.8058, 0.9065], ["Nd", 0.8589, 0.3513, 0.7703], ["Nd", 0.8141, 0.0857, 0.2317], ["Nd", 0.2939, 0.231, 0.5247], ["O", 0.7263, 0.3165, 0.4779], ["Nd", 0.9593, 0.1214, 0.5551], ["O", 0.9775, 0.1539, 0.1287], ["O", 0.6081, 0.2067, 0.3132], ["Si", 0.3732, 0.3286, 0.9996], ["Nd", 0.8494, 0.7411, 0.6437], ["O", 0.5945, 0.7047, 0.6673], ["O", 0.7624, 0.5994, 0.5141], ["O", 0.1803, 0.3615, 0.4278], ["O", 0.9123, 0.243, 0.3562], ["O", 0.5245, 0.7067, 0.8879], ["Si", 0.3416, 0.638, 0.3824], ["Si", 0.7581, 0.576, 0.3773], ["O", 0.2188, 0.5833, 0.7742], ["Nd", 0.1411, 0.2591, 0.2498], ["O", 0.799, 0.6924, 0.3016], ["O", 0.6893, 0.4484, 0.7356], ["O", 0.7808, 0.3812, 0.9625], ["O", 0.4558, 0.5164, 0.7629], ["O", 0.5853, 0.9104, 0.4123], ["O", 0.9903, 0.2511, 0.9161], ["Si", 0.0895, 0.7383, 0.3953], ["Si", 0.8126, 0.7494, 0.9685], ["Nd", 0.4683, 0.3778, 0.2573], ["Nd", 0.6158, 0.4934, 0.9164], ["O", 0.1228, 0.9711, 0.5858], ["O", 0.1152, 0.9134, 0.8167], ["O", 0.4955, 0.8586, 0.0555], ["Si", 0.5907, 0.781, 0.7859], ["O", 0.286, 0.3875, 0.6787], ["Nd", 0.5877, 0.7527, 0.2565], ["Si", 0.0802, 0.5598, 0.8143], ["O", 0.2829, 0.8372, 0.6752], ["O", 0.5273, 0.6356, 0.0992], ["O", 0.6296, 0.9788, 0.1856], ["O", 0.3211, 0.7143, 0.0142], ["O", 0.4016, 0.7616, 0.3438], ["O", 0.9949, 0.6355, 0.7334], ["O", 0.3074, 0.4294, 0.9127], ["Si", 0.621, 0.9339, 0.0526], ["Nd", 0.4423, 0.8251, 0.5667], ["O", 0.8203, 0.1731, 0.6933], ["O", 0.9366, 0.0278, 0.9326], ["O", 0.1487, 0.1048, 0.9766], ["Nd", 0.1739, 0.2477, 0.8134], ["O", 0.4008, 0.6108, 0.5075], ["O", 0.7948, 0.036, 0.4239], ["O", 0.5241, 0.9017, 0.7592], ["O", 0.0293, 0.7127, 0.2679], ["Nd", 0.3341, 0.0094, 0.9543], ["Si", 0.2016, 0.9451, 0.7053], ["O", 0.2695, 0.0624, 0.7437], ["O", 0.0017, 0.7105, 0.4984], ["O", 0.0643, 0.5595, 0.954], ["O", 0.0721, 0.4356, 0.1729], ["O", 0.8844, 0.8979, 0.2345], ["Si", 0.4584, 0.7235, 0.0131], ["O", 0.1302, 0.0994, 0.4022], ["Nd", 0.7138, 0.0284, 0.7734], ["O", 0.7201, 0.8312, 0.0455], ["Si", 0.6783, 0.9885, 0.4856], ["O", 0.1082, 0.2219, 0.6286], ["O", 0.2945, 0.348, 0.1171], ["O", 0.6215, 0.033, 0.9579], ["O", 0.3521, 0.2272, 0.3239], ["O", 0.6229, 0.5571, 0.3393], ["Si", 0.3227, 0.4842, 0.7762], ["Nd", 0.5742, 0.5061, 0.5889], ["Si", 0.6117, 0.2358, 0.452], ["Nd", 0.9037, 0.4819, 0.0718], ["O", 0.5014, 0.3659, 0.0433], ["Nd", 0.1076, 0.4828, 0.5585], ["O", 0.7256, 0.8067, 0.8267], ["O", 0.1986, 0.6465, 0.4068], ["O", 0.9294, 0.3839, 0.54], ["O", 0.0589, 0.4275, 0.764], ["O", 0.3516, 0.5432, 0.2787], ["Nd", 0.2155, 0.551, 0.1], ["O", 0.9105, 0.9409, 0.7211], ["Si", 0.0127, 0.1355, 0.9938], ["O", 0.1462, 0.8667, 0.3852]]}, "structure_after_r2scan": {"lattice_angstrom": [[11.209, 0.067, 0.209], [0.067, 10.943, 0.043], [0.209, 0.043, 11.748]], "sites_fractional": [["O", 0.2998, 0.0562, 0.1682], ["Si", 0.9652, 0.9176, 0.8339], ["O", 0.923, 0.6984, 0.1102], ["O", 0.6177, 0.1016, 0.5219], ["Si", 0.8589, 0.357, 0.432], ["Si", 0.9217, 0.7667, 0.2317], ["O", 0.8482, 0.469, 0.3385], ["Si", 0.1923, 0.984, 0.4639], ["O", 0.6963, 0.8845, 0.5876], ["O", 0.3359, 0.0026, 0.4666], ["Nd", 0.444, 0.0515, 0.288], ["O", 0.4987, 0.3103, 0.5093], ["O", 0.3597, 0.1931, 0.9459], ["O", 0.7925, 0.6022, 0.9743], ["O", 0.918, 0.8125, 0.92], ["Nd", 0.8653, 0.3517, 0.7546], ["Nd", 0.8095, 0.0898, 0.2464], ["Nd", 0.2937, 0.2381, 0.5208], ["O", 0.7205, 0.3309, 0.483], ["Nd", 0.9619, 0.1174, 0.5548], ["O", 0.9188, 0.1837, 0.1031], ["O", 0.6166, 0.2121, 0.3195], ["Si", 0.3767, 0.3245, 0.9996], ["Nd", 0.8241, 0.707, 0.6561], ["O", 0.5555, 0.6941, 0.6699], ["O", 0.7304, 0.6099, 0.4953], ["O", 0.1809, 0.367, 0.4257], ["O", 0.9121, 0.2361, 0.3716], ["O", 0.4868, 0.7131, 0.8848], ["Si", 0.3507, 0.6388, 0.3793], ["Si", 0.7546, 0.5813, 0.364], ["O", 0.233, 0.5892, 0.7783], ["Nd", 0.1676, 0.2534, 0.2541], ["O", 0.8009, 0.7092, 0.3001], ["O", 0.7303, 0.5108, 0.724], ["O", 0.7663, 0.3649, 0.929], ["O", 0.4725, 0.4869, 0.7704], ["O", 0.5963, 0.91, 0.3923], ["O", 0.9927, 0.275, 0.9111], ["Si", 0.0911, 0.7292, 0.4124], ["Si", 0.8351, 0.7353, 0.0055], ["Nd", 0.4832, 0.3933, 0.234], ["Nd", 0.6262, 0.5068, 0.9076], ["O", 0.1311, 0.9806, 0.5949], ["O", 0.1084, 0.901, 0.8138], ["O", 0.4968, 0.8737, 0.0522], ["Si", 0.5626, 0.7809, 0.78], ["O", 0.2924, 0.383, 0.6793], ["Nd", 0.5899, 0.7555, 0.2402], ["Si", 0.0879, 0.569, 0.8172], ["O", 0.2872, 0.8286, 0.6616], ["O", 0.5097, 0.6358, 0.0912], ["O", 0.6311, 0.9958, 0.1738], ["O", 0.3008, 0.7527, 0.0331], ["O", 0.4045, 0.771, 0.3378], ["O", 0.0002, 0.6538, 0.7465], ["O", 0.303, 0.4164, 0.9087], ["Si", 0.6326, 0.9397, 0.0463], ["Nd", 0.4549, 0.8259, 0.5537], ["O", 0.8127, 0.1745, 0.6795], ["O", 0.9254, 0.045, 0.901], ["O", 0.1224, 0.1069, 0.993], ["Nd", 0.1797, 0.2432, 0.8135], ["O", 0.4271, 0.6052, 0.4895], ["O", 0.8174, 0.0121, 0.4304], ["O", 0.5118, 0.914, 0.7464], ["O", 0.0435, 0.7073, 0.2835], ["Nd", 0.2925, 0.9958, 0.9907], ["Si", 0.2063, 0.9373, 0.7101], ["O", 0.2688, 0.0544, 0.7638], ["O", 0.9975, 0.6837, 0.5073], ["O", 0.0721, 0.5564, 0.9549], ["O", 0.0702, 0.4208, 0.1694], ["O", 0.9094, 0.9097, 0.2219], ["Si", 0.4418, 0.7365, 0.0158], ["O", 0.1384, 0.1073, 0.4103], ["Nd", 0.7035, 0.0154, 0.7558], ["O", 0.7218, 0.8173, 0.0607], ["Si", 0.6889, 0.9716, 0.4789], ["O", 0.1047, 0.2286, 0.638], ["O", 0.3045, 0.3596, 0.1194], ["O", 0.6554, 0.0289, 0.9447], ["O", 0.3678, 0.2409, 0.3217], ["O", 0.6306, 0.5531, 0.3002], ["Si", 0.3311, 0.4767, 0.7784], ["Nd", 0.576, 0.4979, 0.5925], ["Si", 0.6121, 0.2356, 0.4568], ["Nd", 0.9174, 0.4314, 0.0431], ["O", 0.5095, 0.3677, 0.0291], ["Nd", 0.1085, 0.4868, 0.5662], ["O", 0.7009, 0.7891, 0.8132], ["O", 0.21, 0.6437, 0.4285], ["O", 0.9272, 0.3953, 0.5438], ["O", 0.0639, 0.4343, 0.7625], ["O", 0.3481, 0.5462, 0.2732], ["Nd", 0.2016, 0.5578, 0.1115], ["O", 0.898, 0.9215, 0.7152], ["Si", 0.9847, 0.1469, 0.9838], ["O", 0.1405, 0.8666, 0.4037]]}, "run_times": ["r²SCAN and HSE06 on the channel's crystal in our DFT code (4 atoms): 11 s on 16 vCPUs (Intel Xeon).", "melt, quench and vibrations of the glass with PET-MAD, 6 runs (99 atoms): 1,930 to 2,028 s each on 4 vCPUs (AMD EPYC).", "r²SCAN relaxation of the glass in our DFT code, 6 runs (99 atoms): 196 to 910 s each on 16 vCPUs (Intel Xeon).", "levels of the glass in our DFT code, once with HSE06 and twice with dielectric-dependent PBE0, 6 runs (99 atoms): 244 to 533 s each on 16 vCPUs (Intel Xeon).", "melt and quench of the insulator on the channel with PET-MAD, 10 runs (287 atoms): 905 to 2,246 s each on 16 vCPUs (AMD EPYC, Intel Xeon).", "r²SCAN relaxation of the stack in our DFT code, 10 runs (377 atoms): 560 to 1,309 s each on 16 vCPUs (Intel Xeon)."]}